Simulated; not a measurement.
{"formula": "Cs2RbHgF5", "space_group": "Immm", "property": "spin–orbit splittings at the band edges", "method": {"name": "r²SCAN with spin–orbit coupling", "program": "dft", "known_error": "In our tests on 11 semiconductors with no atom heavier than tellurium, r²SCAN's split-off energies were typically 5% under the measured ones (in Carrier and Wei, arXiv:cond-mat/0403409), while its gaps are usually too narrow, and its spin splittings have had only one test against measurement (Sakano et al., arXiv:1205.3005)."}, "notes": ["The bands, and so the gap, were made self-consistent with spin–orbit coupling, with no atom moved.", "The crystal has an inversion, which with time reversal keeps every level twofold, so no band's spins are split.", "Coordinates of k are in the reciprocal axes of the conventional cell.", "The remaining notes are on the crystal's structure and ground state.", "The gap of a halide in r²SCAN is typically 25 to 35% too narrow, by our tests.", "With spin–orbit coupling a gap in r²SCAN is usually too narrow, so it needn't be nearer the real one than the gap without."], "values": {"r²SCAN_gap_without_the_coupling_eV": 3.04, "r²SCAN_gap_with_the_coupling_eV": 2.93, "valence_top_at": "near k = (0.5, 0.5, 0.08)", "conduction_bottom_at": "Γ", "valence_spin_splitting_meV": 0, "valence_spin_splitting_coefficient_α_eV_Å": 0, "conduction_spin_splitting_meV": 0, "conduction_spin_splitting_coefficient_α_eV_Å": 0}, "structure": {"cell": {"a": 4.516, "b": 6.502, "c": 14.028}, "sites": [["Cs", "4i", 0, 0, 0.2892], ["Rb", "2b", 0, 0.5, 0.5], ["Hg", "2d", 0.5, 0, 0.5], ["F", "2c", 0.5, 0.5, 0], ["F", "8l", 0, 0.2524, 0.1184]], "relaxed_in": "r²SCAN", "starting_structure": "a calculated one from the Alexandria database"}, "ground_state": {"method": "r²SCAN", "program": "dft", "energy_above_hull_meV_per_atom": 49, "magnetic_order": "none"}, "notes_on_the_results": {"notes": ["Without the coupling, neither edge is a threefold level that lies clear of the other bands, so no split-off energy is given."]}, "run_times": {"this_property": ["r²SCAN+SOC single point with band energies (9 atoms, 48 k-points, with a search for the band edges over many further k-points): 11 s on 16 vCPUs (Intel Xeon)."]}}